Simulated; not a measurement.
{"formula": "Tl3IrF6", "space_group": "Immm", "property": "electric field gradients and quadrupole couplings", "method": {"name": "r²SCAN", "program": "dft", "known_error": "These runs use's own PAW data, which differ from the ground state's."}, "notes": ["The gradients are for atoms at rest. Vzz is the tensor's principal value of largest size. A coupling is the size of eQVzz/h, for the isotope's tabulated quadrupole moment Q (Stone, IAEA, INDC(NDS)-0833, 2021). A site's number counts its element's sites in the structure's order.", "Spin–orbit coupling is left out, which can move the gradients at and beside Tl and Ir. In our tests it moved some heavy elements' by next to nothing, and Bi's in Bi₂Se₃ by over half.", "We haven't compared a gradient at Tl1 and Tl2 with measurement, so the known error doesn't cover it.", "The remaining notes are on the crystal's structure and ground state.", "In our tests on compounds of Rh, Ir, Pd, Pt or Au with oxygen or a halogen, the gap in r²SCAN was typically 30 to 50% narrower than HSE06's, which may itself be too wide.", "With spin–orbit coupling a gap in r²SCAN is usually too narrow, so it needn't be nearer the real one than the gap without."], "values": {"sites": {"Tl1": {"Vzz_1e21_V_per_m2": 6.52, "asymmetry": 0.53}, "Tl2": {"Vzz_1e21_V_per_m2": 6.72, "asymmetry": 0.56}, "Ir": {"Vzz_1e21_V_per_m2": 4.93, "asymmetry": 0.49, "Vzz_axis": "along a", "isotope": "191Ir", "quadrupole_coupling_size_MHz": 97.3, "highest_NQR_line_MHz": 50.6}, "F1": {"Vzz_1e21_V_per_m2": 14.5, "asymmetry": 0.1}, "F2": {"Vzz_1e21_V_per_m2": 13.5, "asymmetry": 0.01}}}, "structure": {"cell": {"a": 5.967, "b": 7.095, "c": 9.29}, "sites": [["Tl", "2a", 0, 0, 0], ["Tl", "4j", 0.5, 0, 0.2895], ["Ir", "2c", 0.5, 0.5, 0], ["F", "4i", 0, 0, 0.2834], ["F", "8n", 0.246, 0.3131, 0]], "relaxed_in": "r²SCAN", "starting_structure": "a calculated one, made by putting other elements into a structure from the Materials Project or the Crystallography Open Database and relaxing it with the learned potential PET-OMat"}, "ground_state": {"method": "r²SCAN", "program": "dft", "energy_above_hull_meV_per_atom": 39, "magnetic_order": "none"}, "notes_on_the_results": {"notes": ["By Löwdin's projections in the DFT code, Ir's d orbitals hold 7.17 electrons, and dxy + dx²−y² − (dxz + dyz)/2 − dz² is +0.15, with z along the axis of Vzz. These counts move charge from anions to cations, so they compare only between sites with like neighbours, and to about 0.03 electron. A positive imbalance makes Vzz more positive, but uneven p orbitals, which aren't counted, often outweigh it.", "The gradient at Ir is less sure than the known error says."]}, "run_times": {"this_property": ["r²SCAN single point with electric field gradients (10 atoms, 192 k-points): 14 s on 4 vCPUs (Intel Xeon).", "r²SCAN single point (10 atoms, 192 k-points): 25 s on 4 vCPUs (Intel Xeon).", "Together these used 2.6 vCPU-minutes."]}}